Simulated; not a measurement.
{"formula": "K4NiPd3O8", "space_group": "C2/m", "property": "refractive index and optical absorption", "method": {"name": "r²SCAN+U by independent particles, moved to HSE06's gap, without excitons, local fields, phonons or spin–orbit coupling", "program": "dft", "known_error": "We have no test on magnets, and in our tests on 54 other crystals with direct gaps over 1.2 eV, it missed the refractive index measured below the gap by 3% on average."}, "notes": ["HSE06 can hold up moments and open a false gap in a compound that is really a metal, as many with one d electron or a mixed valence are.", "The onsets share the error of HSE06's gap. In our tests on 44 magnetic insulators of 3d metals, HSE06 missed the measured gap, mostly an edge of absorption, by 0.7 eV on average, and was usually too wide.", "The remaining notes are on the crystal's structure and ground state.", "In our tests on oxides of divalent Mn or Ni, the gap in r²SCAN with a U was mostly too narrow, by up to 1.8 eV.", "r²SCAN+U can choose the wrong magnetic order, or give one to a crystal that really has none."], "caution": "Some of these results are doubtful; see the notes after them.", "values": {"refractive_index_at_long_wavelengths": 2.4, "electronic_permittivity": 5.8, "refractive_index_at_589_nm": 2.65, "refractive_index_at_589_nm_by_polarisation": {"nearly perpendicular to the ab plane": 2.2, "along b": 2.62, "at 6° from a": 3.14}, "birefringence_at_long_wavelengths": 0.53, "birefringence_at_589_nm": 0.939, "abbe_number": null, "onset_of_direct_absorption_at_1_per_μm_eV": 1.96, "onset_above_band_gap_eV": 0.5, "onset_of_direct_absorption_at_10_per_μm_eV": 2.94, "direct_absorption_at_589_nm_per_μm": 4.8, "efficiency_of_an_ideal_solar_cell_0.5_μm_thick_by_direct_absorption_percent": 15.9}, "structure": {"cell": {"a": 11.779, "b": 6.2, "c": 6.755, "beta": 120.86}, "sites": [["K", "2a", 0, 0, 0], ["K", "2b", 0, 0.5, 0], ["K", "4e", 0.25, 0.25, 0], ["Ni", "2c", 0, 0, 0.5], ["Pd", "2d", 0, 0.5, 0.5], ["Pd", "4f", 0.25, 0.25, 0.5], ["O", "4i", 0.2353, 0, 0.2964], ["O", "4i", 0.2371, 0, 0.6858], ["O", "8j", 0.0461, 0.2547, 0.3533]], "relaxed_in": "r²SCAN+U (U = 2.4 eV on Ni)", "starting_structure": "a calculated one from the Alexandria database"}, "ground_state": {"method": "r²SCAN+U", "program": "dft", "energy_above_hull_meV_per_atom": 78, "magnetic_order": "antiferromagnetic", "kind_of_order_is_decided_in_this_method": false}, "notes_on_the_results": {"notes": ["Every transition is moved up by 1.16 eV, which makes the least direct gap 1.70 eV, as in HSE06. The band gap in HSE06 is 1.47 eV, and without phonons nothing is absorbed between the two. The calculated cell, of 32 atoms, is nearly 4 copies of a smaller one, whose bands it folds together, so the least direct gap here may be an indirect gap of that smaller cell.", "The transition across r²SCAN+U's least direct gap is forbidden or nearly so: its Kane energy 2|p|²/m is under 0.01 eV. The first transition at that point whose mean Kane energy is 1 eV or more lies 2.31 eV higher.", "Some polarisation reaches 1 per μm at 1.95 eV, and at 2.05 eV all of them do, a spread of 0.10 eV. The first polarisation lies along b and the last nearly perpendicular to the ab plane, 90° apart.", "Up to 9 eV, the mean ε₂, smoothed by 0.1 eV, has peaks of 7.1 at 3.1 eV and 7.4 at 5.3 eV.", "Light of 589 nm lies above the direct gap, so the index there is the real part of a complex one, which we haven't tested and which can change fast with the wavelength. The mean index rises by 0.0698 from 656 to 486 nm, for an Abbe number of 23.6, which doesn't count, since the crystal absorbs at or near those wavelengths.", "The mean indices, the absorption, its onsets and the efficiency are from n and k averaged over the three principal polarisations, whose permittivities are the eigenvalues of the complex tensor. The electronic permittivity is the mean of those eigenvalues in the static limit, and so needn't be the mean index squared. At 589 nm the three polarisations have indices of 2.20, 2.62 and 3.14, and coefficients 4πk/λ of 1.1, 3.1 and 10 per μm. The onsets that are given for single polarisations are for linear ones, which needn't be these. Where the polarisations differ much, a real film or powder can be far from their mean, depending on its grains' size and orientation.", "Sunlight (AM1.5G) offers 30.2 mA/cm² above the band gap of 1.47 eV, of which a film 500 nm thick on a mirror, with no reflection at its front, absorbs 15.0 by direct transitions. With only the radiative loss of a perfect absorber with that gap, a film's efficiency would be 15.9%. That is as uncertain as the absorption near the edge.", "The shift exceeds the gap that it corrects, so the strength of the absorption near the edge is uncertain. Where that absorption is strong, the index is uncertain too, even at long wavelengths. In a magnet one shift for all transitions is crude, and those within an ion's own shell, which colour many such crystals, are missing.", "The remaining notes are on the crystal's structure and ground state.", "The magnetic order is undecided, since the lowest states are too close to rank with confidence."]}, "run_times": {"this_property": ["HSE06 single point with band energies (32 atoms, 18 k-points, bands at 7 k-points, spin-polarised): 6.2 min on 16 vCPUs (Intel Xeon).", "r²SCAN+U single point with independent-particle optics (32 atoms, 108 k-points, 289 bands, k·p interpolation between the k-points, spin-polarised): 3.1 min on 16 vCPUs (AMD EPYC).", "r²SCAN+U single point with independent-particle optics (32 atoms, 108 k-points, 1 k-point for the optics, 81 empty bands, spin-polarised): 97 s on 16 vCPUs (AMD EPYC).", "Together these used 2.9 vCPU-hours."]}}